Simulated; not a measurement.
{"formula": "Ba4MgU3O12", "space_group": "C2/m", "property": "band gap", "method": {"name": "HSE06, without phonons or spin–orbit coupling", "program": "dft", "known_error": "We have no test on such magnets, and in our tests on four magnetic dioxides of actinides HSE06 missed the measured gap by 0.3 eV on average."}, "notes": ["Whether the gap is direct is left open, since the calculated cell is nearly 4 copies of a smaller one, whose bands it folds together.", "HSE06 with spin–orbit coupling isn't set up here for magnets.", "Spin–orbit coupling, which is left out, splits a partly filled f shell, and may change this gap markedly.", "The remaining notes are on the crystal's structure and ground state.", "The ground state's moments on uranium are the spins alone, without the orbital moments that spin–orbit coupling brings. The real moments on uranium, and their order, may be quite different, or they may vanish.", "The ground state's band edges weren't searched for again with spin–orbit coupling, so its gap with that may be too wide. The ground state's two gaps alone don't show whether spin–orbit coupling has inverted the bands.", "r²SCAN+U can choose the wrong magnetic order, or give one to a crystal that really has none.", "With a U, an order of the f orbitals can distort a crystal far more than it really does."], "caution": "The crystal's structure or ground state is in some doubt; see the notes after the results.", "values": {"band_gap_eV": 1.75, "gap_type": null, "least_direct_gap_eV": null, "band_gap_with_spin_orbit_eV": null, "sizes_of_the_largest_moments_within_atomic_spheres_μB": {"U": 1.59}}, "structure": {"cell": {"a": 12.327, "b": 12.208, "c": 8.651, "beta": 90.03}, "sites": [["Ba", "4i", 0.2472, 0, 0.2445], ["Ba", "4i", 0.2533, 0, 0.7481], ["Ba", "8j", 0.0032, 0.2498, 0.2471], ["Mg", "2a", 0, 0, 0], ["Mg", "2d", 0, 0.5, 0.5], ["U", "2b", 0, 0.5, 0], ["U", "2c", 0, 0, 0.5], ["U", "4e", 0.25, 0.25, 0], ["U", "4f", 0.25, 0.25, 0.5], ["O", "4i", 0.0316, 0, 0.7349], ["O", "4i", 0.469, 0, 0.2436], ["O", "8j", 0.1219, 0.3775, 0.0407], ["O", "8j", 0.1248, 0.1242, 0.4576], ["O", "8j", 0.1258, 0.1259, 0.0311], ["O", "8j", 0.1297, 0.3716, 0.468], ["O", "8j", 0.2133, 0.2479, 0.7412]], "relaxed_in": "r²SCAN+U (U = 1 eV on uranium)", "starting_structure": "a calculated one from the Alexandria database"}, "ground_state": {"method": "r²SCAN+U", "program": "dft", "energy_above_hull_meV_per_atom": 18, "band_gap_eV": 0.71, "band_gap_with_spin_orbit_eV": 0.36, "magnetic_order": "ferromagnetic", "kind_of_order_is_decided_in_this_method": false}, "notes_on_the_results": {"notes": ["The remaining notes are on the crystal's structure and ground state.", "The crystal's relaxation began in space group Im-3m with 20 atoms in the primitive cell, and didn't keep that symmetry.", "The magnetic order is undecided, since the lowest states are too close to rank with confidence.", "The gap depends on the order: in r²SCAN+U and on the same k-points, another state, with a net moment of 2.0 μB per formula unit, has a gap that is 0.19 eV wider."]}, "run_times": {"this_property": ["HSE06 single point with band energies, 2 runs (40 atoms, 18 k-points, bands at 4 k-points, spin-polarised): 40 to 43 min each on 32 vCPUs (Intel Xeon).", "PBEsol+U single point, 2 runs (40 atoms, 4 k-points, spin-polarised): 1.8 to 9.7 min each on 4 vCPUs (Intel Xeon).", "PBEsol+U search for the lowest filling of the orbitals (40 atoms, 4 k-points, spin-polarised, light settings): 21 min on 4 vCPUs (Intel Xeon).", "Together these used 47 vCPU-hours."]}}